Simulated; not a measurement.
{"material": "P2₁2₁2 Pd₇Se₄(010) on P6/mmm ScB₂(11-20)", "family": "joints between two conductors", "design": {"substrate": "ScB2", "film": "Pd7Se4", "fit": 1}, "method": "One abrupt interface between two stoichiometric slabs in vacuum, at 0 K, with the film strained to the substrate. Indices are on the axes of each space group's standard setting. Each crystal was relaxed beforehand in r²SCAN+rVV10 in VASP. The learned potential PET-MAD ranked its faces and endings, and with D3 chose the arrangement, and but for magnetic metals and some other magnets set the film's thinning and inner displacements and each slab's far face, which DFT holds as they are. r²SCAN+rVV10 in our DFT code (PAW, 480 eV, dipole correction) relaxed up to 6 Å on each side of the interface, and the same atoms of each slab alone, for up to three pairs of endings. The values are those of the pair with the highest work of separation less the cost of its two cuts, which is the potential's less what the bare slabs gain in DFT.", "check_against_measurements": {"summary": "The works were compared with published values for 30 pairs. The 6 pairs of solid elements, whose values rest on estimated surface energies, were 0.27 J/m² off (root mean square), but the 24 of a metal on a carbide, nitride or boride, mostly measured as liquid drops and then raised by 28% (the median by which the solid metals' calculated surface energies exceed their liquids' measured surface tensions), were 1.3 J/m² too high on average, and their differences hardly beat predicting none (1.15 against 1.26 J/m²). The work functions of 41 faces, nearly all of elements, were 0.31 eV off, and 0.11 eV too low on average. Works between other compounds, and the distance, are unchecked. About a fifth of the library was added after this comparison: most of its magnets, ordered alloys and semimetals, every crystal of over 24 atoms, and those with Pr, Nd or a noble gas.", "properties": {"work of separation": {"bar": "missed, with an error in a change of 1.18 J/m², against a bar of 0.45 and 1.44 for predicting no change", "least_change_taken_as_resolved": "1.45 J/m²"}, "contact potential": {"bar": "missed, with an error in a change of 0.41 eV, against a bar of 0.30 and 0.82 for predicting no change", "least_change_taken_as_resolved": "0.45 eV"}}}, "warnings": ["Nothing tests how far the two crystals would react in time, or whether this interface could be grown. Other faces, endings or oxygen contents can give very different values."], "caution": "Some of these results are doubtful; see the notes after them.", "substrate": {"formula": "ScB2", "space_group": "P6/mmm", "lattice_lengths_A": [3.143, 3.143, 3.53], "face": "(11-20)", "cells_in_the_ending": 1, "outer_planes_before_relaxing": "ScB₂, ScB₂ at 1.6 Å", "on_the_relaxed_bare_face": "each element's outermost atom lies at a depth of 0.0 Å for Sc and 0.3 Å for B", "bare_work_function_eV": 3.81}, "film": {"formula": "Pd7Se4", "space_group": "P2_12_12", "lattice_lengths_A": [6.988, 10.298, 5.315], "face": "(010)", "cells_in_the_ending": 1, "outer_planes_before_relaxing": "Pd, Pd at 0.5 Å, PdSe₂ at 1.4 Å, Pd at 2.2 Å", "on_the_relaxed_bare_face": "each element's outermost atom lies at a depth of 0.0 Å for Se and 0.8 Å for Pd", "note": "The lattice lengths are the unstrained crystal's, and the bare levels the strained film's.", "bare_work_function_eV": 5.2}, "fit": "1 cell of Pd₇Se₄(010) on 2 of ScB₂(11-20), with [001] along [1-100], in 38.4 Å² and 81 atoms; the film is strained by +2.4% and +1.0% in the plane and −2.6% along its normal", "values": {"work_of_separation_J_per_m2": 3.85, "shortest_distance_across_A": 2.21, "contact_potential_eV": 1.39}, "standard_errors": {}, "definitions": {"work_of_separation_J_per_m2": "The energy to part the interface into two relaxed slabs, with the film still strained.", "shortest_distance_across_A": "The shortest distance between an atom of the substrate and one of the film.", "contact_potential_eV": "The film's work function less the substrate's, on the bare faces that join."}, "search": ["the learned potential PET-MAD, with D3's dispersion, relaxed 32 placings of 2 pairs of endings, and has a work of separation of 3.91 J/m² for this one", "ScB₂ ends, before relaxing and in one cell of its face, in ScB₂, ScB₂ at 1.6 Å", "Pd₇Se₄ ends, before relaxing and in one cell of its face, in Pd, Pd at 0.5 Å, PdSe₂ at 1.4 Å, Pd at 2.2 Å", "Pd₇Se₄ is chiral, and the search may have laid it in either hand"], "other_endings": ["in the same DFT with Pd₇Se₄ ending in PdSe, PdSe at 0.6 Å, Pd at 1.5 Å, Pd at 2.0 Å, which ranks 0.33 J/m² behind: contact potential +1.40 eV and work of separation 3.53 J/m², with a bare work function of 5.21 eV for Pd₇Se₄ and Pd–B nearest across (its joined cell's furthest atom, of Pd, moved 1.23 Å; less sure, for a rearranged joined cell)"], "bonding": "shortest distance across 2.21 Å (Pd–B, the film's atom first); contacts within 1.17 times their covalent radii and 0.7 Å of both atoms' shortest: Pd–B 23.4 per nm² at 2.21–2.47 Å, Se–B 2.6 per nm² at 2.35 Å, Pd–Sc 18.2 per nm² at 2.67–2.95 Å, Se–Sc 10.4 per nm² at 2.69–3.01 Å", "structure": {"cell_A": [[0.0, 5.444, 0.0], [-7.059, 0.0, 0.0], [0.0, 0.0, 40.32]], "symbols": "Sc B B Sc B B Sc B B Sc B B Sc B B Sc B B Sc B B Sc B B Sc B B Sc B B Sc B B Sc B B Sc B B Sc B B Sc B B Sc B B Se Pd Pd Se Pd Pd Pd Se Se Pd Pd Se Pd Pd Se Pd Pd Pd Se Se Pd Pd Se Pd Pd Se Pd Pd Pd Se Se Pd Pd", "substrate_atoms": 48, "positions_from_the_learned_potential_A": [[-3.53, 2.72, 7.12], [-1.76, 0.81, 7.35], [-1.76, 4.63, 7.35], [-3.53, 0.0, 8.8], [-1.76, 3.6, 8.72], [-1.77, 1.84, 8.72], [-3.53, 2.72, 10.3], [-1.76, 0.91, 10.32], [-1.76, 4.53, 10.32], [-3.53, 0.0, 11.87], [-1.76, 3.63, 11.87], [-1.76, 1.81, 11.87], [-3.53, 2.72, 13.42], [-1.76, 0.9, 13.43], [-1.76, 4.54, 13.43], [-3.53, 0.0, 15.01], [-1.76, 3.63, 14.98], [-1.76, 1.81, 14.98], [-3.53, 2.72, 16.44], [-1.76, 0.88, 16.6], [-1.76, 4.55, 16.6], [-3.56, 0.01, 18.25], [-1.76, 3.55, 18.0], [-1.76, 1.84, 18.08], [-7.06, 2.72, 7.12], [-5.29, 0.81, 7.35], [-5.29, 4.63, 7.35], [-7.06, 0.0, 8.8], [-5.29, 3.6, 8.72], [-5.3, 1.84, 8.72], [-7.06, 2.72, 10.3], [-5.29, 0.91, 10.32], [-5.29, 4.53, 10.32], [0.0, 0.0, 11.87], [-5.29, 3.63, 11.87], [-5.29, 1.81, 11.87], [-0.0, 2.72, 13.42], [-5.3, 0.9, 13.42], [-5.3, 4.54, 13.43], [-0.0, 0.0, 15.01], [-5.3, 3.64, 14.96], [-5.3, 1.81, 14.96], [-7.06, 2.72, 16.49], [-5.31, 0.89, 16.55], [-5.31, 4.57, 16.55], [-0.0, 0.02, 18.26], [-5.29, 3.57, 17.92], [-5.28, 1.9, 17.96], [-6.77, 3.41, 33.2], [-4.97, 5.05, 32.89], [-1.38, 5.04, 32.5], [-3.21, 1.26, 32.65], [-6.5, 1.54, 31.69], [-4.21, 3.05, 31.24], [-2.04, 1.34, 30.37], [-2.06, 4.02, 30.39], [-5.55, 5.06, 30.41], [-6.9, 3.14, 29.54], [-4.63, 1.43, 29.06], [-0.79, 1.3, 28.2], [-2.6, 5.05, 28.11], [-6.17, 5.01, 27.67], [-4.32, 3.33, 27.61], [-1.1, 3.17, 26.71], [-3.36, 1.53, 26.22], [-5.55, 3.29, 25.39], [-5.54, 0.55, 25.4], [-2.02, 5.04, 25.41], [-0.67, 1.49, 24.55], [-2.92, 3.18, 24.08], [-6.74, 3.26, 23.13], [-4.92, 5.09, 23.23], [-1.4, 4.99, 22.71], [-3.21, 1.3, 22.57], [-6.54, 1.24, 21.66], [-4.56, 3.05, 21.51], [-1.87, 1.18, 20.28], [-1.79, 4.13, 20.24], [-5.37, 5.02, 20.26], [-6.86, 2.75, 19.26], [-3.61, 2.75, 19.08]], "relaxed_positions_A": [[-3.53, 2.72, 7.12], [-1.76, 0.81, 7.35], [-1.76, 4.63, 7.35], [-3.53, 0.0, 8.8], [-1.76, 3.6, 8.72], [-1.77, 1.84, 8.72], [-3.53, 2.72, 10.3], [-1.76, 0.91, 10.32], [-1.76, 4.53, 10.32], [-3.53, 0.0, 11.87], [-1.76, 3.63, 11.87], [-1.76, 1.81, 11.87], [-3.53, 2.72, 13.44], [-1.76, 0.89, 13.44], [-1.76, 4.54, 13.44], [-3.53, -0.01, 15.05], [-1.76, 3.62, 15.0], [-1.76, 1.8, 15.0], [-3.52, 2.7, 16.48], [-1.76, 0.88, 16.62], [-1.76, 4.54, 16.62], [-3.56, -0.0, 18.3], [-1.74, 3.53, 18.02], [-1.76, 1.84, 18.1], [-7.06, 2.72, 7.12], [-5.29, 0.81, 7.35], [-5.29, 4.63, 7.35], [-7.06, 0.0, 8.8], [-5.29, 3.6, 8.72], [-5.3, 1.84, 8.72], [-7.06, 2.72, 10.3], [-5.29, 0.91, 10.32], [-5.29, 4.53, 10.32], [0.0, 0.0, 11.87], [-5.29, 3.63, 11.87], [-5.29, 1.81, 11.87], [-0.0, 2.72, 13.44], [-5.3, 0.89, 13.43], [-5.3, 4.54, 13.43], [-0.0, -0.01, 15.04], [-5.3, 3.62, 14.98], [-5.3, 1.81, 14.98], [-7.06, 2.7, 16.51], [-5.3, 0.88, 16.57], [-5.3, 4.56, 16.57], [-0.01, -0.0, 18.3], [-5.29, 3.54, 17.94], [-5.3, 1.88, 17.96], [-6.85, 3.52, 33.32], [-5.04, 5.15, 33.01], [-1.45, 5.14, 32.62], [-3.28, 1.37, 32.77], [-6.57, 1.64, 31.81], [-4.28, 3.16, 31.37], [-2.11, 1.45, 30.49], [-2.13, 4.13, 30.51], [-5.62, 5.16, 30.53], [-6.97, 3.25, 29.66], [-4.7, 1.53, 29.19], [-0.86, 1.41, 28.32], [-2.67, 5.15, 28.23], [-6.24, 5.12, 27.79], [-4.39, 3.44, 27.73], [-1.17, 3.27, 26.83], [-3.43, 1.63, 26.34], [-5.62, 3.39, 25.51], [-5.61, 0.65, 25.52], [-2.09, 5.15, 25.53], [-0.74, 1.6, 24.67], [-2.95, 3.3, 24.18], [-6.81, 3.38, 23.25], [-5.0, 5.14, 23.32], [-1.41, 5.14, 22.75], [-3.27, 1.37, 22.73], [-6.44, 1.43, 21.75], [-4.42, 3.2, 21.58], [-1.83, 1.13, 20.33], [-1.8, 4.08, 20.3], [-5.37, 5.15, 20.37], [-6.86, 2.75, 19.29], [-3.63, 2.71, 19.15]], "largest_force_eV_per_A": 0.025}, "notes_on_the_results": {"warnings": ["The joined cell has rearranged, moving an atom of Pd in Pd₇Se₄ by 1.6 Å, and another search could end elsewhere.", "Alone, the slab of Pd₇Se₄ has rearranged, moving an atom of Se by 2.3 Å. Its bare levels are that slab's, and the work is measured against it."]}, "run_times": ["structure search with the learned potential PET-MAD and D3 (81 atoms): 167 s on 16 vCPUs (Intel Xeon).", "r²SCAN+rVV10 relaxation of a slab in our DFT code, 5 runs (33 to 81 atoms): 37 to 260 s each on 16 vCPUs (AMD EPYC, Intel Xeon).", "r²SCAN+rVV10 single point of a slab in our DFT code, 5 runs (33 to 81 atoms): 64 to 272 s each on 16 vCPUs (Intel Xeon)."]}